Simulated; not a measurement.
{"formula": "SrTiSiO5", "space_group": "C2/c", "property": "effective masses", "method": {"name": "r²SCAN without spin–orbit coupling or phonons, as the bare bands' conductivity masses, averaged over each edge's carriers at 300 K", "program": "The DFT code and BoltzTraP2 26.3.1", "known_error": "In our tests against HSE06 with spin–orbit coupling, r²SCAN's mean masses were 8% off for the electrons of 12 semiconductors and 13% off for the holes of nine, which were mostly too light."}, "notes": ["A carrier's mass is the harmonic mean over directions.", "The distance to the next band is the least at one k-point, among the states within 0.1 eV of the edge.", "Coordinates of k are in the reciprocal axes of the conventional cell.", "The remaining notes are on the crystal's structure and ground state.", "In a wide-gap oxide of Ti, V, Nb, Ta, Mo or W, the gap in r²SCAN is typically 0 to 15% below the measured edge of absorption, by our tests."], "structure": {"cell": {"a": 6.701, "b": 8.917, "c": 7.115, "beta": 113.64}, "sites": [["Sr", "4e", 0, 0.3314, 0.25], ["Ti", "4a", 0, 0, 0], ["Si", "4e", 0, 0.6858, 0.25], ["O", "4e", 0, 0.0611, 0.25], ["O", "8f", 0.0929, 0.2091, 0.6133], ["O", "8f", 0.1892, 0.4262, 0.9047]], "relaxed_in": "r²SCAN", "starting_structure": "a calculated one from the Alexandria database"}, "values": {"electron_mass_mₑ": 2.2, "electron_masses_by_direction_mₑ": {"along c": 0.8, "along b": 16, "normal to the bc plane": 28}, "electron_density_of_states_mass_mₑ": 6.2, "effective_density_of_conduction_states_at_300_K_per_cm3": 3.8e+20, "conduction_bottom_at": "Γ", "distance_to_the_next_conduction_band_eV": 0.05, "hole_mass_mₑ": 2.8, "hole_masses_by_direction_mₑ": {"at 9° from the normal to the bc plane": 1.6, "at 9° from c": 3.7, "along b": 6.5}, "hole_density_of_states_mass_mₑ": 4.7, "effective_density_of_valence_states_at_300_K_per_cm3": 2.5e+20, "valence_top_at": "near k = (0.43, 0.04, −0.19)", "distance_to_the_next_valence_band_eV": 0.01}, "ground_state": {"method": "r²SCAN", "program": "dft", "energy_above_hull_meV_per_atom": 4, "magnetic_order": "none"}, "run_times": {"this_property": ["r²SCAN single point with band energies, 5 runs (16 atoms, 48 k-points): from 9 s (bands at 86 k-points) to 17 s (bands at 320 k-points) on 16 vCPUs (AMD EPYC), summing to 67 s.", "r²SCAN single point with band energies (16 atoms, 48 k-points, bands at 1 k-point): 6 s on 4 vCPUs (AMD EPYC).", "BoltzTraP2, band interpolation and Boltzmann transport (16 atoms, 9 bands, 596 irreducible k-points): 11 s on 4 vCPUs (AMD EPYC).", "Together these used 19 vCPU-minutes."]}}